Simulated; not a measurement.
{"formula": "GaVO2", "space_group": "C2/m", "property": "plasma frequency and Fermi velocity", "method": {"name": "r²SCAN+U (U = 1 eV on V)", "program": "The DFT code and BoltzTraP2 26.3.1", "known_error": "In our tests on 28 metals, its plasma frequencies missed the measured ones by 13% in the median and were mostly too high, most of all in the magnets Fe and FeSn, at 1.7 and 2.6 times the measured."}, "notes": ["BoltzTraP2 interpolated the bands from 5121 irreducible k-points. The sums over the Fermi surface are at 300 K, without spin–orbit coupling. The plasma frequency is Drude's, unscreened. All electrons are taken to have one mean free path λ, which isn't calculated. Correlations that make electrons heavier are left out.", "These figures depend on the U, and this method can leave a real Mott insulator metallic.", "These are the figures of the magnetic order that is given, and can change much with that order.", "The remaining notes are on the crystal's structure and ground state.", "r²SCAN+U can choose the wrong magnetic order, or give one to a crystal that really has none.", "With a U, an order of the d orbitals can distort a crystal far more than it really does."], "caution": "The crystal's structure or ground state is in some doubt; see the notes after the results.", "structure": {"cell": {"a": 5.069, "b": 2.898, "c": 6.461, "beta": 104.19}, "sites": [["Ga", "2a", 0, 0, 0], ["V", "2d", 0, 0.5, 0.5], ["O", "4i", 0.1063, 0, 0.326]], "relaxed_in": "r²SCAN+U (U = 1 eV on V)", "starting_structure": "a calculated one from the Alexandria database"}, "values": {"plasma_frequency_eV": 2.03, "rms_fermi_velocity_1e5_m_per_s": 5.79, "resistivity_times_mean_free_path_1e-16_ohm_m2": 74.3, "lowest_plasma_frequency_eV": 0.64, "highest_plasma_frequency_eV": 2.72, "resistivity_times_mean_free_path_along_best_axis_1e-16_ohm_m2": 40.4, "resistivity_times_mean_free_path_along_worst_axis_1e-16_ohm_m2": 467}, "ground_state": {"method": "r²SCAN+U", "program": "dft", "energy_above_hull_meV_per_atom": 179, "magnetic_order": "antiferromagnetic"}, "notes_on_the_results": {"notes": ["The plasma frequency is 2.72 eV at 5° from a, 2.12 along b and 0.64 at 5° from the normal to the ab plane, with a root mean square of 2.03. On their own k-mesh, these sums have 0.054 states per eV and atom at the Fermi level.", "The resistivity times λ is 40.4 × 10⁻¹⁶ Ω m² at 6° from a, 74.1 along b and 467 at 6° from the normal to the ab plane, with a harmonic mean of 74.3.", "The remaining notes are on the crystal's structure and ground state.", "The crystal's relaxation began in space group R-3m with 4 atoms in the primitive cell, and didn't keep that symmetry.", "The crystal comes out as a metal with its U, which suits insulators: a U favours moments, and an order of charges or orbitals that would open a gap can be missed."]}, "run_times": {"this_property": ["r²SCAN+U single point with band energies, 11 runs (8 atoms, 1,080 k-points, spin-polarised): from 14 s (bands at 213 k-points) to 31 s (bands at 1,280 k-points) on 16 vCPUs, summing to 4.4 min.", "BoltzTraP2, band interpolation and Boltzmann transport, 3 runs (8 atoms): from 6 s (8 bands, 213 irreducible k-points) to 20 s (8 bands, 1,675 irreducible k-points) on 4 vCPUs (AMD EPYC), summing to 34 s.", "BoltzTraP2, band interpolation and Boltzmann transport (8 atoms, 8 bands, 5,121 irreducible k-points): 67 s on 32 vCPUs (AMD EPYC).", "Together these used 1.8 vCPU-hours."]}}